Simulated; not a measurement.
{"formula": "NbCoIrAl", "space_group": "F-43m", "property": "orbital make-up of the electronic states", "method": {"name": "r²SCAN, with Löwdin's projections of the states", "program": "our DFT code", "known_error": "In our tests on 61 crystals, our DFT code and VASP agreed within 0.05 eV on a centre and 1 point on a share nine times in ten, but another choice of orbitals often changes a share by 10 to 60% of itself, and typically moves a centre by 0.1 eV, or by 0.3 for an early metal's d and 0.7 for a metal's p."}, "notes": ["Our DFT code projects the states on free atoms' orbitals, made orthogonal by Löwdin's method, and our own script averages over energy, so counts and shares are approximate.", "A shell's centre is the mean energy of the middle 80% of its filled states, over all its element's atoms, and its marks are the means around their 10% and 90% points. Its count includes its share of the bonds, so a formally empty shell has one too.", "Energies are from the Fermi level, and states are counted down to −12 eV, or −17 for Nb 4d and Al 3p. A shell may have gaps between its marks, so its centre is a mean and needn't be a level. Weight in a distant band can pull a mark far out, and the centre too.", "Densities of states are of both spins, and are converged to about 5%, except beside narrow peaks and in dips. Those at the Fermi level are averaged over about 0.1 eV, so beside a steep edge they take in its tail.", "The rest of the states lies in shells that aren't named, such as most elements' outer s, or in no orbital, as between the atoms. Most metals' empty p shells aren't projected on, so their neighbours' counts and shares take in part of that weight.", "These states are calculated without spin–orbit coupling, which would split Ir 5d.", "The remaining notes are on the crystal's structure and ground state.", "r²SCAN can give a metal moments that are too large, or that the real one lacks, and can choose the wrong order."], "caution": "Some of these results are doubtful; see the notes after them.", "structure": {"cell": {"a": 6.128}, "sites": [["Nb", "4a", 0, 0, 0], ["Co", "4c", 0.25, 0.25, 0.25], ["Ir", "4d", 0.75, 0.75, 0.75], ["Al", "4b", 0.5, 0.5, 0.5]], "relaxed_in": "r²SCAN", "starting_structure": "a calculated one from the Open Quantum Materials Database"}, "values": {"filled_shells": {"Nb 4d": {"electrons_per_atom": 4.3, "centre_eV": -3.32, "lower_mark_eV": -6.0, "upper_mark_eV": -0.7}, "Co 3d": {"electrons_per_atom": 7.8, "centre_eV": -2.36, "lower_mark_eV": -4.3, "upper_mark_eV": -1.0}, "Ir 5d": {"electrons_per_atom": 8.0, "centre_eV": -3.74, "lower_mark_eV": -5.5, "upper_mark_eV": -1.7}, "Al 3p": {"electrons_per_atom": 2.5, "centre_eV": -3.86, "lower_mark_eV": -6.5, "upper_mark_eV": -0.9}}, "states_at_the_fermi_level_per_eV_per_atom": 0.05, "mean_states_per_eV_per_atom_in_ranges_from_the_fermi_level": {"−1.5 to 0 eV": 0.76, "−0.3 to 0 eV": 0.48, "0 to 0.3 eV": 0.02, "0 to 1.5 eV": 0.47}, "shares_at_the_fermi_level_percent": {"Nb 4d": 52, "Co 3d": 24, "Ir 5d": 11, "Al 3p": 10, "the rest": 4}, "states_at_the_fermi_level_per_eV_per_atom_of_its_element": {"Nb 4d": 0.1, "Co 3d": 0.048, "Ir 5d": 0.022, "Al 3p": 0.019}}, "ground_state": {"method": "r²SCAN", "program": "our DFT code", "energy_above_hull_meV_per_atom": 0, "magnetic_order": "ferromagnetic"}, "notes_on_the_results": {"notes": ["Averaged over about 0.1 eV, the curve that gives the ranges' means has 0.151 at its own Fermi level, so the figures at the Fermi level depend much on how the states are smeared and sampled.", "Within 1.5 eV of the Fermi level the density of states, per eV and atom and averaged over about 0.1 eV, is highest (1.45) at the upper end of that range. Within 1.5 eV of the Fermi level it is lowest (0.022) at +0.15 eV."]}, "run_times": {"this_property": ["Our DFT code, r²SCAN single point with density of states (4 atoms, 10×10×10 k-mesh, 19×19×19 k-mesh for the density of states, spin-polarised): 46 s on 4 vCPUs (AMD EPYC)."]}}